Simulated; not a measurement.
{"film": "amorphous In–Ga–Zn oxide (In:Ga:Zn = 1:3:6)", "defect": "one added H", "series": "Added H atoms in amorphous In–Ga–Zn oxide (In:Ga:Zn = 1:3:6), from site to site", "method": "Plane-wave PAW DFT in our DFT code, at the one k-point (¼, ¼, ¼) and at the film's own fixed lattice. r²SCAN found the structures, with the middle of a smooth cutoff at 330 eV in the searches and then at 540 eV. HSE06, DD-PBE0 and HISS are single points at those structures, at 510 eV. DD-PBE0 has 1/ε∞ = 0.288 of exact exchange, by the film's calculated ε∞, and HISS is a double range-separated hybrid. An even number of electrons was relaxed without spin, and then tested for a lower magnetic state in r²SCAN, but in the hybrids only at saddles with a narrow gap. \"HSE06, relaxed\" is no single point, but has each structure converged again in HSE06. At each charge DFT relaxed starting structures about the site, and for a full shell that stayed there a learned potential proposed more. The lowest form at the site was taken, which needn't be the lowest in the cell. Where hops were searched, it then settled, step by step, into any lower minimum that it reaches with its electrons kept, either over less than 0.2 eV or, if that minimum is no hop away, by a way no higher than its lowest hop. Values are for the settled form unless they say otherwise. H was searched throughout one sphere, of radius 3.5 Å about an O, so its forms lie at different places. At +1 it's a hydroxyl. At −1 it was searched as H⁻ on metal, and separately as a hydroxyl beside two electrons that metals trap within 4.2 Å of the H, and a level takes the lower of those in each method unless it says otherwise. That second search mostly began by drawing two metals together as the O between them made way. It had no learned potential, hops or settling, so how fast its form arises is unknown, and charge 0 wasn't started from it. A formation energy has the Fermi level at the conduction edge, counts O from ½O₂ and H from ½H₂ at rest, and has Kumagai and Oba's correction for a charge's images. A level (q/q′) is the Fermi level at which those charges tie. Levels are counted from the same method's conduction edge in the perfect cell, with its atoms at rest, so a negative one is in the gap and a positive one in the band. That edge is at Γ, from a 2×2×2 mesh. Electrons that spread over more than a quarter of the atoms are the band's, and give no value. Atoms' shares and charges, lengths and harmonic wavenumbers are r²SCAN's. A free energy adds the ideal gas and three modes for each atom that comes or goes, and no other change in the film's vibrations or edges. To see whether the glass itself had relaxed, each full shell's form was undone, with any missing O put back in the best of up to 25 holes. A form one hop away wasn't, and may include such a gain. It's the end of one of the lowest few hops, and others may end lower. In, Ga and Zn count as bonded to O within 2.65, 2.35 and 2.5 Å, and to H within 2.45, 2.2 and 2.25. A bond to O is broken or made if it passes that by 0.15 Å on both sides. Coordinates are in Å from the O, the vacant site, the H or the middle of two H.", "film's_making": "The film is modelled by 8 cubic, periodic and stoichiometric cells of 154 atoms, with no surface and no hydrogen of their own. A learned potential cooled each from a melt, at 10 K/ps from 1,900 to 700 K, at no pressure. r²SCAN relaxed the cells to zero pressure, though a cube keeps a shear stress of about 1 GPa, and aged them: it put a vacancy (neutral, and +2) or a proton at each O, or a hydride beside each metal atom, relaxed, undid that and relaxed again, and kept any form that was over 0.04 eV lower with no O–O or metal–metal bond. A wider search can still find lower ones. A sputtered or ALD film isn't made so, and its structure may differ.", "known_errors": "At 34 sites r²SCAN's search was repeated with twice the effort and another seed. Of their 60 forms, 49 kept their energy within 0.05 eV. Seven came out lower, by up to 0.4 eV (about 30% of r²SCAN's gap), and four higher, by up to 0.75. Forms in five compositions were relaxed again in cells eight times as large, in r²SCAN at the lower cutoff and with no new search. Some bare vacancies then gave their electrons to the band, and fell by 0.4 to 1.5 eV (30% of r²SCAN's gap or more), so the small cell can hold forms that a film wouldn't. They were all three neutral ones whose filled level lay within 0.3 eV of the conduction edge, three of 13 from there to 0.7, and seven of nine at +1 within 0.6, but none of 13 deeper forms. With electrons kept at the defect, 39 levels moved by 0.05 eV (root mean square; 4% of that gap), and 81 formation energies by 0.06, but 20 others, in which more than five atoms move over 0.5 Å, by 0.18 (15%). At the same structures, 16 r²SCAN levels differed in VASP by 0.04 eV, and 40 formation energies by 0.07 (root mean squares; 3 and 5% of the gap). From each method's conduction edge, 29 levels lay on average 0.57 eV higher in r²SCAN than in the RPA with G₀W₀'s edge, and 0.40 higher in HSE06 (19 and 14% of G₀W₀'s gap). DD-PBE0's and HISS's differed from the RPA's by 2 and 5% of it (root mean squares), though their gaps are 17% wider. Those tests were made before the hydroxyl was searched at −1. With about twice the starts its energy stayed within 0.05 eV at 17 of 24 sites, fell at six, by up to 0.3 eV (about 25% of r²SCAN's gap), and rose at one, by 0.4. A site then also starts from the whole cell's other minima, which lowered about one in eight, by a median of 0.3 eV and up to 1.2. Others may be missed by as much. In cells eight times as large, 20 forms with two electrons trapped beside one H were relaxed again too. Five of the nine whose filled level lay over r²SCAN's conduction edge or within 0.3 eV of it gave them to the band, but none of 11 deeper ones. With their electrons kept, their levels moved by 0.05 eV (root mean square; 3% of r²SCAN's gap). With the hydroxyl, 13 r²SCAN levels differed in VASP by 0.02 eV (2% of the gap), and 11 lay on average 0.57 eV over the RPA's, HSE06's 0.36 over, DD-PBE0's 0.04 under and HISS's 0.06 over (19, 12, 1 and 2% of G₀W₀'s gap). The correction for images puts its whole charge at the H, which by a model of two point charges lowers its level by about 0.02 eV.", "lab_check": "We found no measured thermodynamic level or formation energy of this defect in an amorphous film, so those and their trends with composition are unchecked. r²SCAN and HSE06 make H a shallow donor in crystalline ZnO, In₂O₃ and β-Ga₂O₃, as H or muonium is observed to be, while DD-PBE0 and HISS put its (+1/−1) level 0.3 eV under β-Ga₂O₃'s conduction edge. In dense amorphous InGaZnO₄ each method makes the lowest H⁺ stabler than the lowest H⁻ up to the conduction edge, in all eight cells, and in HSE06 no neutral atom was stable at any of 58 sites, as measured carriers and muons imply. A hydroxyl beside two trapped electrons, which was searched after that check, is stabler than the cell's lowest H⁺ at the edge in one of them in DD-PBE0 and HISS, and in none in r²SCAN or HSE06. With no bar set, H⁻'s filled level there (at the 50 or so sites where it stood out from the valence band) was on average 27% shallower in HSE06 than a measured state that grows with H but may be OH's, and 3 to 6% deeper in HISS and DD-PBE0. Five of hydrogen's harmonic wavenumbers in crystalline ZnO and In₂O₃ were 5.3% from measured ones in r²SCAN (root mean square, with the stretches' anharmonicity taken out), which just misses our bar of 5%. HSE06's gap of amorphous InGaZnO₄ is 21% under measured ones, and DD-PBE0's and HISS's are 8 to 9% over.", "cell": {"atoms": "In7 Ga21 Zn42 O84", "side_Å": 12.38, "film's_density_g/cm³": 5.44}, "site": "cell 2, site 80, an O that was chosen at random, apart from its cell's others", "cell's_gap_eV": {"r²SCAN": 1.45, "HSE06": 2.64, "DD-PBE0": 3.71, "HISS": 3.54, "HSE06, relaxed": 2.67}, "calculated_static_permittivity_in_the_correction": 11.7, "charges": [{"charge": "+1", "starting_structures": "53, of which 12 went to another place or bonding", "hydrogen_is": "a hydroxyl", "hydrogen": [{"nearest_O_Å": 1.002, "next_O_Å": 1.73, "between_those_O_Å": 2.7, "nearest_O's_metals": "Zn at 2.03 Å (4 O), Zn at 2.11 Å (5 O), In at 2.28 Å (5 O)", "Bader_charge_e": 0.62}], "from_the_chosen_site_Å": 3.75, "film's_change": {"furthest_move": "O by 0.40 Å"}, "atoms_within_3.5_Å_xyz": "H 0.00 0.00 0.00; O 0.31 -0.94 0.18; O -0.21 1.55 -0.74; Zn 0.38 -1.52 -1.85; Zn 2.16 -0.68 0.97; O -2.62 0.00 -0.29; Zn -1.84 0.97 -1.72; Ga -0.65 2.75 0.55; In -0.62 -2.04 1.95; O -0.95 -0.44 -2.77; Zn 0.83 1.56 -2.49; Zn -2.39 -1.84 -0.59; O -0.67 2.12 2.34; O 1.91 -0.04 -2.62; O 2.35 0.90 2.09; O -0.80 -0.44 3.26", "H's_wavenumbers_cm⁻¹": [3026, 1132, 1007], "formation_energy_eV": {"r²SCAN": -1.07, "HSE06": -0.86, "DD-PBE0": -0.42, "HISS": -0.51, "HSE06, relaxed": -0.83}, "of_which_the_images'_correction_in_r²SCAN_eV": 0.13, "to_add_for_a_free_energy_eV": {"for its H, against 0.05 bar of H₂": {"100 °C": 0.44}}}, {"charge": "0", "searched_without": "any start from the hydroxyl beside trapped electrons, which with one electron may be a form too, and the lowest", "starting_structures": "2, of which 2 gave electrons to the conduction band", "no_form": "r²SCAN found none here, and the hybrids weren't tried."}, {"charge": "−1", "searched_as": "H⁻ on metal", "starting_structures": "45, of which 8 went to another place or bonding and 2 gave electrons to the conduction band", "hydrogen_is": "H on metal", "hydrogen": [{"nearest_O_Å": 2.415, "its_metals": "Ga at 1.64 Å (4 O), Zn at 1.92 Å (4 O)", "Bader_charge_e": -0.45}], "from_the_chosen_site_Å": 2.49, "film's_change": {"furthest_move": "Ga by 0.31 Å"}, "atoms_within_3.5_Å_xyz": "H 0.00 0.00 0.00; Ga -0.14 -1.47 0.72; Zn -1.73 0.76 0.35; O -1.98 -1.09 0.84; O -0.44 2.39 0.49; O 1.63 -1.90 -0.28; Ga 1.97 -0.55 -1.50; O 0.42 -0.48 -2.50; O 0.82 -1.26 2.39; O 2.67 0.93 -0.67; O -2.41 1.29 -1.50; Zn -0.78 2.73 -1.44; O 1.52 1.42 2.43; O -0.25 -3.36 0.57; Zn 2.54 -1.85 1.51; Ga 1.26 2.95 1.39", "H's_wavenumbers_cm⁻¹": [1619, 1074, 608], "highest_filled_Kohn–Sham_level_with_over_8%_on_H,_where_near_or_over_the_valence_edge_eV": {"r²SCAN": -0.96, "HSE06": -1.92, "DD-PBE0": -2.94, "HISS": -2.69, "HSE06, relaxed": -1.94}, "formation_energy_eV": {"r²SCAN": 1.18, "HSE06": 1.04, "DD-PBE0": 0.59, "HISS": 0.7, "HSE06, relaxed": 1.02}, "of_which_the_images'_correction_in_r²SCAN_eV": 0.13, "a_lower_form_one_hop_away": {"hop": "H moves among the metals", "barrier_in_r²SCAN_eV": 0.68, "formation_energy_eV": {"r²SCAN": 0.72, "HSE06": 0.55, "DD-PBE0": 0.1, "HISS": 0.14, "HSE06, relaxed": 0.52}}, "to_add_for_a_free_energy_eV": {"for its H, against 0.05 bar of H₂": {"100 °C": 0.32, "250 °C": 0.44}}}, {"charge": "−1", "searched_as": "a hydroxyl beside two trapped electrons", "starting_structures": "94, of which 42 gave electrons to the conduction band, 19 went to another place or bonding and 1 trapped their charge elsewhere in the film", "hydrogen_is": "a hydroxyl", "hydrogen": [{"nearest_O_Å": 0.974, "next_O_Å": 1.85, "between_those_O_Å": 2.82, "nearest_O's_metals": "Zn at 1.96 Å (4 O), Zn at 1.96 Å (5 O)", "Bader_charge_e": 0.57}], "trapped_electrons": {"of_the_highest_filled_level": "In with 4 O has 17% (and gains 0.52 e), Zn with 3 O has 9% (and gains 0.18 e)", "closest_of_those_metals": "In–Zn at 2.94 Å, against 4.33 in the perfect film"}, "from_the_chosen_site_Å": 2.55, "film's_change": {"furthest_move": "In by 1.11 Å", "move_over_0.5_Å": "1 In", "bonds_broken": "1 In–O", "bonds_made": "1 In–O"}, "atoms_within_3.5_Å_xyz": "H 0.00 0.00 0.00; O 0.13 0.90 -0.34; O -0.35 -1.61 0.84; Zn 1.78 1.42 0.59; Zn 0.14 0.72 -2.29; Zn 1.57 -1.73 1.08; O -1.46 -0.88 -2.02; O 1.81 -0.02 1.94; Zn -0.91 -2.33 -0.92; In -1.46 -0.33 2.26; Zn -2.57 0.30 -0.92; O -3.05 -0.50 0.78; O 1.54 -0.48 -2.93; O 2.77 -1.97 -0.45", "H's_wavenumbers_cm⁻¹": [3525, 1034, 810], "trapped_electrons'_Kohn–Sham_level_eV": {"r²SCAN": 0.35, "HSE06": 0.02, "DD-PBE0": -0.76, "HISS": -0.15, "HSE06, relaxed": -0.43}, "formation_energy_eV": {"r²SCAN": 0.52, "HSE06": 0.38, "DD-PBE0": 0.03, "HISS": 0.36, "HSE06, relaxed": 0.29}, "of_which_the_images'_correction_in_r²SCAN_eV": 0.08, "to_add_for_a_free_energy_eV": {"for its H, against 0.05 bar of H₂": {"100 °C": 0.45}}, "relaxed_at_+1,_in_r²SCAN_at_the_lower_cutoff": {"over_the_form_given_at_+1_eV": 0.57, "film's_furthest_atom_from_its_first_place_Å": 1.07}}], "level_(+1/−1)_from_the_conduction_edge_eV": {"r²SCAN": 0.8, "HSE06": 0.62, "DD-PBE0": 0.23, "HISS": 0.43, "HSE06, relaxed": 0.56}, "that_level_with_each_form_at_−1_eV": {"searched as H⁻ on metal": {"r²SCAN": 1.13, "HSE06": 0.95, "DD-PBE0": 0.51, "HISS": 0.61, "HSE06, relaxed": 0.93}, "searched as a hydroxyl beside two trapped electrons": {"r²SCAN": 0.8, "HSE06": 0.62, "DD-PBE0": 0.23, "HISS": 0.43, "HSE06, relaxed": 0.56}}, "that_level_with_the_lower_forms_one_hop_away_eV": {"r²SCAN": 0.8, "HSE06": 0.62, "DD-PBE0": 0.23, "HISS": 0.32, "HSE06, relaxed": 0.56}, "stable_charge_at_the_conduction_edge,_before_any_hop": {"r²SCAN": "+1", "HSE06": "+1", "DD-PBE0": "+1", "HISS": "+1", "HSE06, relaxed": "+1"}, "those_methods_agree_on_it": true, "notes": ["At charge +1, it settled outside the places or the bonding that were searched, and the values are for where it went.", "In the second form at −1, in r²SCAN, HSE06 and HISS, the highest filled level lies over the conduction edge or within 0.3 eV of it, so in a larger cell the band may take its electrons."], "note_on_the_runs": "A run of rough relaxations has up to four, with the time of all and the steps of the longest.", "run_times": ["rough r²SCAN relaxations of a search, in our DFT code, 29 runs (154 to 155 atoms): 37 to 626 s each on 8 vCPUs (AMD EPYC, Intel Xeon).", "relaxations with a learned potential, and not DFT, 2 runs (155 atoms): 5 to 7 s each on one shared H100.", "rough r²SCAN relaxations of a search, in our DFT code, 30 runs (154 to 155 atoms): 102 to 2,156 s each on 4 vCPUs (AMD EPYC, Intel Xeon).", "r²SCAN relaxation and single point, in our DFT code, 3 runs (155 atoms): 133 to 228 s each on 8 vCPUs (AMD EPYC, Intel Xeon).", "single points in HSE06, DD-PBE0, HISS, with the search for lower states, in our DFT code, 3 runs (155 atoms): 45 to 55 s each on one H100.", "HSE06 relaxation and single point, in our DFT code, 3 runs (155 atoms): 21 to 25 s each on one H100.", "r²SCAN force constants by finite differences, in our DFT code, 3 runs (155 atoms): 166 to 447 s each on 8 vCPUs (AMD EPYC).", "the molecule H₂ in each method, in our DFT code (2 atoms): 46 s on one H200.", "r²SCAN relaxation and single point, in our DFT code (154 atoms): 11 s on one H200.", "single points in HSE06, DD-PBE0, HISS, with the search for lower states, in our DFT code (154 atoms): 33 s on one H200.", "HSE06 relaxation and single point, in our DFT code (154 atoms): 37 s on one H200.", "single points in r²SCAN, HSE06, DD-PBE0, HISS, with the search for lower states, in our DFT code (154 atoms): 103 s on one H200.", "single points in HSE06, with the search for lower states, in our DFT code (154 atoms): 30 s on one H200."]}